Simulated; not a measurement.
{"fragment": "Si(CH3)2(N(C(CH3)(NCH3))(CH3))", "formula": "SiC6H15N2", "face": "Ir(111)", "about": "Part of a network of reactions for the thermal atomic layer deposition of Ir on itself. The slab was cut from the crystal at rev-vdW-DF2's lattice (a = 3.859 Å), and is 11.1 Å thick, with its lowest 67% of atoms held. In rev-vdW-DF2's tests of this slab with Cl, CO and an adatom, a finer k-mesh than the energies' moved an energy of adsorption by up to 0.02 eV (1.0%), a wider cell (where the site was the same) by 0.05 eV (2.3%), and more held layers by 0.06 eV (2.9%), where the percentages are of those energies' mean size.", "method": "Plane-wave PAW DFT. rev-vdW-DF2 made the structures and vibrations, from starts that learned potentials proposed, and r²SCAN+rVV10, optB88-vdW and RPBE are single points on those structures. optB88-vdW is close kin to rev-vdW-DF2, so their agreement shows little, and RPBE has no dispersion, so it binds large fragments too weakly. A star marks what is adsorbed. Each fragment is alone in its cell on a clean face, where a film that grows is crowded and rough. Energies are electronic, with no zero-point energy unless they say so. The slab is Ir96, with its lowest 64 atoms held, in a cell of 1.03 nm² by 30 Å, with a dipole correction. Its k-mesh is 2×2 shifted for structures and 3×3 shifted for energies, which are extrapolated from a Gaussian smearing of 0.2 eV. Each energy had a search for lower electronic states. rev-vdW-DF2's also tested for a magnet, and the other methods have spin only where it found one. Free molecules and solids were relaxed in rev-vdW-DF2 too, in cells and meshes of their own, and each method has one cutoff for them and the slab. Atoms count as bonded within 1.22 times the sum of their covalent radii plus 0.1 Å, and hollows of different stacking aren't told apart. Wavenumbers are with the slab held still, so by the reduced mass the stretch of a bond to one of its atoms is too low, by up to about half where that atom is much the lighter.", "search": "The learned potential PET-MAD relaxed 112 starts, which were made by docking it at random sites. It then tried 96 changes to the lowest. Another learned potential relaxed 144 more starts. DFT relaxed 5 of the proposed structures.", "known_errors": ["Against 9 binding energies of H, O and small molecules on Ru, Rh and Ir, derived from measurements, the mean absolute error was 0.33 eV (29% of the mean size) in rev-vdW-DF2, 0.49 (43%) in r²SCAN+rVV10, 0.33 (29%) in optB88-vdW and 0.29 (25%) in RPBE. In rev-vdW-DF2, all of them were too strong. RPBE's error is mostly that of NH₃ and two alkanes, which it binds too weakly or not at all. In rev-vdW-DF2, 7 differences between them of over 0.2 eV (0.61 on average) were 25% off, and 100% had the right sign. So rev-vdW-DF2 missed our pass mark (0.2 eV and 25%, with differences under 50% off and 85% right in sign). Trends between faces are barely tested. No measured case had a halogen, a precursor or a large ligand, or was on Mo or a compound.", "A random 75 early fragments were searched again, about three times as hard and from another seed. In rev-vdW-DF2 that found a state over 0.1 eV lower (3% of a mean formation energy) in 6 of them, by at most 0.8 eV. The larger ones among them had had about 50 to 65 starts on PET-MAD, where later ones have 112."], "first_starts_that_became_something_else_on_PET-MAD": {"Si(CH3)2(N(C(CH3)(NCH2))(CH3))* + H*": 1, "SiH(CH3)2(N(C(CH3)(NCH2))(CH3))*": 1}, "formation_energy_eV": {"reaction": "6 CH4(g) + 2 NH3(g) + SiH4(g) → Si(CH3)2(N(C(CH3)(NCH3))(CH3))* + 9.5 H2(g)", "rev-vdW-DF2": 1.62, "r²SCAN+rVV10": 1.74, "optB88-vdW": 1.54, "RPBE": 5.16, "range": "3.62 eV, 144% of their mean size (0.20 eV without RPBE)", "signs": "agree"}, "in_rev-vdW-DF2": {"bonded": "N to 1 Ir (×2); Si to 2 Ir", "bonds_to_the_slab_Å": {"N5–Ir(s)": [2.09], "N11–Ir(s)": [2.19], "Si16–Ir(s)": [2.33, 2.99]}, "own_bonds_Å": {"C1–N5": 1.48, "N5–C6": 1.3, "C6–C7": 1.51, "C6–N11": 1.43, "N11–C12": 1.5, "N11–Si16": 1.96, "Si16–C17": 1.9, "Si16–C21": 1.89}, "bader_charge_e": 0.62, "bader_charges_e": {"C1": 0.29, "N5": -1.06, "C6": 0.95, "C7": 0.02, "N11": -1.21, "C12": 0.26, "Si16": 2.44, "C17": -0.71, "C21": -0.69}, "work_function_eV": {"clean": 5.75, "with_it": 3.71}, "d_band_centre_of_the_bonded_atoms_when_clean_eV": -2.13, "largest_move_of_a_slab_atom_Å": 0.12, "wavenumbers_cm-1": "53 70 90 101 123 150 174 191 202 212 224 234 245 247 270 283 297 325 356 389 420 447 555 591 628 643 652 728 730 773 791 824 932 981 1005 1048 1071 1089 1105 1121 1217 1222 1231 1350 1372 1381 1387 1391 1394 1397 1403 1415 1427 1432 1440 1456 1562 2915 2917 2921 2928 2949 2981 2990 2994 2999 3006 3008 3012 3019 3022 3067", "poses_and_their_eV_above_it_on_the_structures_mesh": [["N to 1 Ir (×2); Si to 2 Ir", 0.0], ["N to 1 Ir (×2); Si to 1 Ir", 0.02], ["N to 2 Ir; C to 1 Ir; N to 1 Ir; Si to 2 Ir", 0.02], ["N to 1 Ir (×2); Si to 2 Ir", 0.03], ["N to 1 Ir (×2); C to 1 Ir; Si to 1 Ir", 0.14]], "structure_Å": "C1 0.00 0.00 2.97; H2 0.23 1.04 3.26; H3 0.81 -0.36 2.32; H4 -0.05 -0.64 3.86; N5 -1.26 -0.03 2.20; C6 -2.36 0.02 2.89; C7 -2.33 0.10 4.40; H8 -2.06 -0.87 4.85; H9 -3.31 0.40 4.80; H10 -1.59 0.84 4.73; N11 -3.66 0.00 2.28; C12 -4.47 -1.09 2.92; H13 -4.59 -0.93 4.00; H14 -5.47 -1.09 2.46; H15 -3.99 -2.06 2.73; Si16 -4.55 1.74 2.30; C17 -3.36 2.89 3.22; H18 -3.38 2.72 4.31; H19 -2.32 2.85 2.86; H20 -3.71 3.92 3.03; C21 -6.02 1.50 3.47; H22 -6.77 0.81 3.08; H23 -5.71 1.19 4.48; H24 -6.50 2.49 3.54; Ir(s) -1.05 -0.09 0.12; Ir(s) -3.76 -0.13 0.10; Ir(s) -5.13 2.27 0.11"}, "run_times": ["a search for a fragment's poses with the learned potential PET-MAD (120 atoms): 848 s on 16 vCPUs (AMD EPYC).", "relaxations with a learned potential, and not DFT (120 atoms): 11 s on one shared H100.", "rev-vdW-DF2 relaxation of a slab, 6 runs (96 to 120 atoms): 58 to 506 s each on 16 vCPUs (AMD EPYC, Intel Xeon).", "rev-vdW-DF2 single point on a slab, with a search for lower electronic states, 4 runs (96 to 120 atoms): 37 to 482 s each on 16 vCPUs (AMD EPYC).", "r²SCAN+rVV10 single point on a slab, with a search for lower electronic states, 2 runs (96 to 120 atoms): 276 to 719 s each on 16 vCPUs (AMD EPYC, Intel Xeon).", "optB88-vdW single point on a slab, with a search for lower electronic states, 2 runs (96 to 120 atoms): 70 to 102 s each on 16 vCPUs (AMD EPYC).", "RPBE single point on a slab, with a search for lower electronic states, 2 runs (96 to 120 atoms): 52 to 80 s each on 16 vCPUs (AMD EPYC).", "rev-vdW-DF2 force constants of an adsorbate by finite differences in the DFT code, 4 runs (120 atoms): 854 to 2,525 s each on 16 vCPUs (AMD EPYC, Intel Xeon)."]}